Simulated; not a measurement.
{"formula": "Fe2CoPtN", "space_group": "P4/mmm", "property": "Bader charges", "method": {"name": "r²SCAN, with Bader's analysis of the density", "program": "our DFT code", "known_error": "In our tests on over 100 crystals, our DFT code's and VASP's mean charges of an element differed by 0.01 e in the median, and by about 0.3 e at most, in perchlorates, where our DFT code's match a calculation with all the electrons."}, "notes": ["A Bader charge is not an oxidation state: in a salt it's usually smaller, and in an alloy it also counts how the atoms share the space.", "Our own script averages the atoms' charges, and gives any maximum of the density on a bond between two like atoms of a non-metal or metalloid to those atoms.", "Electrons between the atoms, as in an electride, count as an atom's unless the density has a maximum there.", "The values leave out spin–orbit coupling.", "The remaining notes are on the crystal's structure and ground state.", "r²SCAN can give a metal moments that are too large, or that the real one lacks, and can choose the wrong order."], "values": {"mean_charges_e": {"Fe": 0.95, "Co": 0.62, "Pt": -1.06, "N": -1.46}, "mean_basin_volumes_Å3": {"Fe": 9.3, "Co": 9.7, "Pt": 19.8, "N": 8.3}}, "structure": {"cell": {"a": 3.873, "c": 3.755}, "sites": [["Fe", "2e", 0, 0.5, 0.5], ["Co", "1a", 0, 0, 0], ["Pt", "1c", 0.5, 0.5, 0], ["N", "1b", 0, 0, 0.5]], "relaxed_in": "r²SCAN", "starting_structure": "a calculated one from the Alexandria database"}, "ground_state": {"method": "r²SCAN", "program": "our DFT code", "energy_above_hull_meV_per_atom": 22, "magnetic_order": "ferromagnetic"}, "run_times": {"this_property": ["Our DFT code, r²SCAN single point with Bader charges (5 atoms, 1,458 k-points, spin-polarised): 44 s on 4 vCPUs (AMD EPYC)."]}}